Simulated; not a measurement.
{"formula": "Ba4InTe5", "space_group": "I4", "property": "magnetic ground state among collinear orders", "method": {"name": "r²SCAN+rVV10", "program": "dft", "known_error": "On insulators without a U in our tests, it told rightly whether a magnet has a net moment or is an antiferromagnet in 124 of 135, missed measured ordered moments by 0.4 μB on average, and gave an order to 9 of 22 that really have none. Its competing phases and elements may have used any of our builds. Put on one zero, their energies agreed within 0.13 meV per atom in nine of ten, but about one magnetic run in fifty ended in another state."}, "notes": ["The moments are spins alone, and a site's is that within a sphere whose radius is about 0.4 of its atom's shortest bond.", "A label such as Te1 counts that element's sites, in the structure's order.", "The values with spin–orbit coupling rest on a further run, with no atom moved and the spins started along c. All the others leave it out."], "caution": "Some of these results are doubtful; see the notes after them.", "values": {"magnetic_order": "antiferromagnetic", "kind_of_order_is_decided_in_this_method": true, "net_moment_μB_per_formula_unit": 0.0, "site_moments_μB": {"In": [0.19, -0.19], "Te1": [0.05, -0.05], "Te2": [0.05, -0.05]}, "with_spin_orbit": {"sizes_of_spin_moments_μB": {"In": 0.19}}, "without_it_on_the_same_k_points": {"sizes_of_spin_moments_μB": {"In": 0.19}}, "list_of_orders": [{"order": "the ground state's order (spins opposed in all of the In–In pairs at 6.96 Å)", "energy_meV_per_magnetic_atom": -29}, {"order": "no moments", "energy_meV_per_magnetic_atom": -1.1}, {"order": "parallel spins", "energy_meV_per_magnetic_atom": 0}]}, "structure": {"cell": {"a": 10.897, "c": 6.958}, "sites": [["Ba", "8c", 0.0974, 0.3, 0], ["In", "2a", 0, 0, 0.4606], ["Te", "2a", 0, 0, 0.0353], ["Te", "8c", 0.0958, 0.2869, 0.5004]], "relaxed_in": "r²SCAN+rVV10", "starting_structure": "a calculated one from the Alexandria database"}, "ground_state": {"method": "r²SCAN+rVV10", "program": "dft", "energy_above_hull_meV_per_atom": 96}, "notes_on_the_results": {"notes": ["By their coarse meshes of k-points, the list's energies can be several meV off.", "Spins are opposed in all of the In–In pairs at 6.96 Å and in half at 8.45 Å. The spins form alternating (101) layers, 5.9 Å apart.", "This is the lowest state found from five collinear starts. The list's distances and energies, per In, are from rougher runs with fewer k-points, on the structure relaxed from parallel spins. With the two compared states relaxed and with the full k-points, this state lies 26 meV per In below parallel spins.", "The ground state's band edges weren't searched for again with spin–orbit coupling, so its gap with that may be too wide.", "In r²SCAN+rVV10, a gap as narrow as this crystal's is often half the real one, or less."]}}